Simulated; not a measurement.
{"formula": "Ni4Pd", "space_group": "Immm", "property": "Bader charges", "method": {"name": "r²SCAN, with Bader's analysis of the density", "program": "our DFT code", "known_error": "In our tests on over 100 crystals, our DFT code's and VASP's mean charges of an element differed by 0.01 e in the median, and by about 0.3 e at most, in perchlorates, where our DFT code's match a calculation with all the electrons."}, "notes": ["Sites are numbered by element in the order of the structure's list, and are given only where an element's atoms differ by 0.05 e or more.", "A Bader charge is not an oxidation state: in a salt it's usually smaller, and in an alloy it also counts how the atoms share the space.", "Our own script averages the atoms' charges, and gives any maximum of the density on a bond between two like atoms of a non-metal or metalloid to those atoms.", "Electrons between the atoms, as in an electride, count as an atom's unless the density has a maximum there.", "The remaining notes are on the crystal's structure and ground state.", "r²SCAN can give a metal moments that are too large, or that the real one lacks, and can choose the wrong order."], "structure": {"cell": {"a": 2.568, "b": 3.489, "c": 12.851}, "sites": [["Ni", "4i", 0, 0, 0.2026], ["Ni", "4i", 0, 0, 0.3904], ["Pd", "2a", 0, 0, 0]], "relaxed_in": "r²SCAN", "starting_structure": "a calculated one from the Alexandria database"}, "values": {"mean_charges_e": {"Ni": 0.08, "Pd": -0.32}, "charges_of_unlike_sites_e": {"Ni1": 0.04, "Ni2": 0.12}, "mean_basin_volumes_Å3": {"Ni": 10.7, "Pd": 14.6}}, "ground_state": {"method": "r²SCAN", "program": "our DFT code", "energy_above_hull_meV_per_atom": 42, "magnetic_order": "ferromagnetic"}, "run_times": {"this_property": ["Our DFT code, r²SCAN single point with Bader charges (5 atoms, 1,620 k-points, spin-polarised): 83 s on 4 vCPUs (AMD EPYC)."]}}